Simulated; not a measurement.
{"formula": "Ta2MoRh", "space_group": "P4/mmm", "property": "plasma frequency and Fermi velocity", "method": {"name": "r²SCAN", "program": "The DFT code and BoltzTraP2 26.3.1", "known_error": "In our tests on 28 metals, its plasma frequencies missed the measured ones by 13% in the median and were mostly too high, most of all in the magnets Fe and FeSn, at 1.7 and 2.6 times the measured."}, "notes": ["BoltzTraP2 interpolated the bands from 288 irreducible k-points. The sums over the Fermi surface are at 300 K, without spin–orbit coupling. The plasma frequency is Drude's, unscreened. All electrons are taken to have one mean free path λ, which isn't calculated. Correlations that make electrons heavier are left out."], "structure": {"cell": {"a": 3.219, "c": 6.281}, "sites": [["Ta", "2g", 0, 0, 0.2458], ["Mo", "1c", 0.5, 0.5, 0], ["Rh", "1d", 0.5, 0.5, 0.5]], "relaxed_in": "r²SCAN", "starting_structure": "a calculated one from the Alexandria database"}, "values": {"plasma_frequency_eV": 5.1, "rms_fermi_velocity_1e5_m_per_s": 5.04, "resistivity_times_mean_free_path_1e-16_ohm_m2": 10.1, "lowest_plasma_frequency_eV": 4.92, "highest_plasma_frequency_eV": 5.19, "resistivity_times_mean_free_path_along_best_axis_1e-16_ohm_m2": 9.57, "resistivity_times_mean_free_path_along_worst_axis_1e-16_ohm_m2": 11.2}, "ground_state": {"method": "r²SCAN", "program": "dft", "energy_above_hull_meV_per_atom": 25, "magnetic_order": "none"}, "notes_on_the_results": {"notes": ["The plasma frequency is 5.19 eV in the ab plane and 4.92 along c, with a root mean square of 5.10. On their own k-mesh, these sums have 0.64 states per eV and atom at the Fermi level.", "The resistivity times λ is 9.57 × 10⁻¹⁶ Ω m² in the ab plane and 11.2 along c, with a harmonic mean of 10.1."]}, "run_times": {"this_property": ["r²SCAN single point with band energies, 3 runs (4 atoms, 648 k-points): from 8 s (bands at 126 k-points) to 13 s (bands at 320 k-points) on 4 vCPUs (AMD EPYC), summing to 32 s.", "BoltzTraP2, band interpolation and Boltzmann transport, 2 runs (4 atoms, 5 bands): 5 s (126 irreducible k-points) and 6 s (288 irreducible k-points) on 4 vCPUs (AMD EPYC).", "Together these used 2.9 vCPU-minutes."]}}